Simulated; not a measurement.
{"formula": "CdFe2O4", "space_group": "Fd-3m", "property": "a calculation that gave no result", "of": "a U for most anions' p and metals' d shells, and the gap", "method": {"name": "ACBN0, starting from the crystal as relaxed in r²SCAN+U (U = 2.5 eV on Fe)", "program": "Octopus 16.4", "in_general": "ACBN0 gives most anions' p shells and most metals' filled or filling d shells a U, from their Hartree–Fock energy, self-consistently in PBEsol without spin–orbit coupling. Its orbitals aren't orthogonalised, which can change gaps by 1 eV. A magnet starts from its ground state's order, and its orbitals' states aren't searched. On 67 crystals, four magnetic, our tests missed measured gaps by 0.5 eV on average, and by up to 2.4. Our own scripts read the gaps from them."}, "notes": ["Its times may leave out other runs that it had begun."], "structure": {"origin_choice": 2, "cell": {"a": 8.733}, "sites": [["Cd", "8a", 0.125, 0.125, 0.125], ["Fe", "16d", 0.5, 0.5, 0.5], ["O", "32e", 0.2673, 0.2673, 0.2673]], "relaxed_in": "r²SCAN+U (U = 2.5 eV on Fe)", "starting_structure": "a calculated one from the Materials Project"}, "notes_on_the_results": {"notes": ["The calculation was stopped at our limit on time or memory, which doesn't show that ACBN0 fails here."]}, "run_times": {"this_calculation": ["Octopus, PBEsol ACBN0 self-consistent DFT+U ground state, unfinished (28 atoms, 32 k-points, 38×38×52 real-space grid, spin-polarised): 9.8 h on 60 vCPUs (Intel Xeon)."]}}